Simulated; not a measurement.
{"formula": "Ba4WN4Cl2", "space_group": "P2_1/m", "property": "relaxed structure and formation energy", "method": {"name": "r²SCAN+rVV10", "program": "dft", "known_error": "On compounds with a large volume per atom in our tests, it missed measured formation enthalpies by 0.06 eV per atom and volumes by 1.7% on average. Its competing phases and elements may have used any of our builds. Put on one zero, their energies agreed within 0.13 meV per atom in nine of ten, but about one magnetic run in fifty ended in another state."}, "notes": ["A learned potential took the relaxation's first steps, and DFT finished it. No distortion of lower symmetry was looked for, except any that an order of spins or orbitals brings, so the crystal may be unstable against one.", "The values with spin–orbit coupling rest on a further run, with no atom moved. All the others leave it out.", "The hull is built from a list of measured and predicted phases of these elements, in the same method. Most of those were relaxed by a learned potential and then loosely by DFT, which in a few left the potential's cell as it was.", "In our tests the cohesive energies of 22 transition metals missed by 0.4 eV per atom on average, and a compound carries its elements' errors in proportion.", "A label such as Ba1 counts that element's sites, in the structure's order.", "The formation energy is relative to bcc Ba, bcc W, N₂ molecules and Cl₂ molecules.", "Our list of phases has no other structure of this formula, so none was compared.", "The gap in r²SCAN+rVV10 is typically 20 to 30% too narrow, by our tests."], "structure": {"cell": {"a": 8.435, "b": 6.151, "c": 10.679, "beta": 100.16}, "sites": [["Ba", "2e", -0.0021, 0.25, 0.3682], ["Ba", "2e", 0.2891, 0.25, 0.7105], ["Ba", "2e", 0.4411, 0.25, 0.3798], ["Ba", "2e", 0.8126, 0.25, 0.913], ["W", "2e", 0.7759, 0.25, 0.6007], ["N", "2e", 0.6109, 0.25, 0.6966], ["N", "2e", 0.9674, 0.25, 0.7171], ["N", "4f", 0.2398, 0.5026, 0.5028], ["Cl", "2e", 0.1614, 0.25, 0.1026], ["Cl", "2e", 0.6584, 0.25, 0.1613]], "relaxed_in": "r²SCAN+rVV10", "before_relaxation": {"source": "a calculated one from the Materials Project", "space_group": "P2_1/m", "cell": {"a": 8.534, "b": 6.215, "c": 10.865, "beta": 98.92}, "sites": [["Ba", "2e", 0.003, 0.25, 0.3723], ["Ba", "2e", 0.2864, 0.25, 0.7066], ["Ba", "2e", 0.4454, 0.25, 0.3776], ["Ba", "2e", 0.8144, 0.25, 0.9102], ["W", "2e", 0.7712, 0.25, 0.6006], ["N", "2e", 0.6105, 0.25, 0.7004], ["N", "2e", 0.9634, 0.25, 0.7094], ["N", "4f", 0.2456, 0.5043, 0.5016], ["Cl", "2e", 0.1584, 0.25, 0.0999], ["Cl", "2e", 0.6746, 0.25, 0.1661]]}}, "values": {"formation_energy_eV_per_atom": -1.706, "energy_above_hull_meV_per_atom": 0, "cohesive_energy_eV_per_atom": 5.26, "band_gap_eV": 2.65, "gap_is_direct": false, "least_direct_gap_eV": 2.67, "density_g_per_cm3": 5.24, "volume_Å3_per_atom": 24.79, "magnetic_order": "none", "formation_energy_with_spin_orbit_eV_per_atom": -1.702, "band_gap_with_spin_orbit_eV": 2.64, "least_direct_gap_with_spin_orbit_eV": 2.66, "dimensions_of_bonding": 3, "is_polar": false, "nearest_neighbours_Å": {"W–N": 1.86, "Ba–N": 2.62, "Ba–Cl": 3.09}, "neighbours": {"Ba1": "6 N (2 at 2.76, 2 at 3.04 and 2 at 3.24 Å), 2 Cl at 3.29 and 3.36 Å and 1 W at 3.36 Å [1 more N at 3.78 Å]", "Ba2": "4 N (2 at 2.68, 1 at 2.73 and 1 at 2.74 Å) and 2 Cl at 3.36 Å", "Ba3": "7 N (2 at 2.79 and 5 at 3.15 to 3.43 Å, the nearest two 68° apart), 2 Cl at 3.21 and 3.44 Å and 1 W at 3.34 Å", "Ba4": "2 N at 2.62 and 2.65 Å (69° apart) and 4 Cl (2 at 3.09, 1 at 3.15 and 1 at 3.26 Å) [BaN₂Cl₄ octahedron, angles 69 to 116°]", "W": "4 N (1 at 1.86 and 3 at 1.87 Å) [WN₄ tetrahedron]", "N1": "1 W at 1.87 Å and 5 Ba (2 at 2.62 to 2.74 and 3 at 3.19 to 3.43 Å)", "N2": "1 W at 1.86 Å and 4 Ba (1 at 2.65, 1 at 2.73 and 2 at 3.24 Å)", "N3": "1 W at 1.87 Å and 5 Ba at 2.68 to 3.15 Å", "Cl1": "5 Ba at 3.09 to 3.44 Å", "Cl2": "5 Ba at 3.15 to 3.36 Å"}, "shortest_distances_of_other_pairs_Å": {"Ba–W": 3.3, "Ba–Ba": 3.72}, "lowest_mixture_of_other_formulas": [{"formula": "Ba3WN4", "space_group": "Pbca", "share_of_atoms": 0.727, "formation_energy_eV_per_atom": -1.186, "structure_is_from": "the Materials Project"}, {"formula": "BaCl2", "space_group": "Pnma", "share_of_atoms": 0.273, "formation_energy_eV_per_atom": -3.03, "structure_is_from": "the Materials Project"}], "energy_above_that_mixture_meV_per_atom": -18}, "notes_on_the_results": {"notes": ["Through its 2 to 7 N and 2 to 4 Cl, each Ba shares faces with 0 to 7 Ba and 0 to 1 W, edges with 1 to 7 Ba and 0 to 3 W, and corners with 6 to 9 Ba and 0 to 4 W. Through its 4 N, W shares a face with 1 Ba, edges with 6 Ba, and corners with 4 Ba.", "No moments survive from a start with parallel spins.", "The band gap is indirect, from a point near k = (0, 0.25, 0) to Γ. At their nearest, the two edges' k-points lie 0.26 Å⁻¹ apart. The least direct gap lies at Γ. Here k is in the reciprocal axes of the conventional cell."]}, "run_times": {"relaxation_and_ground_state": ["r²SCAN+rVV10 single point, 2 runs (22 atoms): 12 s (18 k-points, spin-polarised) and 16 s (72 k-points) on 16 vCPUs (AMD EPYC).", "r²SCAN+rVV10 single point (22 atoms, 12 k-points): 11 s on 4 vCPUs (AMD EPYC).", "r²SCAN+rVV10 relaxation (22 atoms, 18 k-points, 6 steps): 16 s on 16 vCPUs (AMD EPYC).", "r²SCAN+rVV10 single point with band energies, 2 runs (22 atoms, 18 k-points): 9 s (bands at 14 k-points) and 16 s (bands at 56 k-points) on 16 vCPUs (AMD EPYC).", "r²SCAN+rVV10+SOC single point with band energies (22 atoms, 12 k-points, bands at 12 k-points): 20 s on 16 vCPUs (AMD EPYC).", "Together these used 24 vCPU-minutes."]}}